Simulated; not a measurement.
{"formula": "Ca2Pt3CuSi4", "space_group": "P-4m2", "property": "phonon-limited electrical resistivity", "method": {"name": "Harmonic phonons and their coupling to the electrons by linear response in r²SCAN, without spin–orbit coupling, and then the Boltzmann equation, whose result our own script scales to the converged plasma energy", "program": "dft", "known_error": "In our tests it gave 0.35 to 1.6 times the measured resistivities of 37 compounds, and typically 0.85 times."}, "notes": ["The mesh of phonons stands for a supercell 12 Å wide. The electrons' smearing of 0.4 eV, with which the phonons were calculated, can hide a weak charge-density wave. For the sums over the Fermi surface, the phonons and their coupling were interpolated onto a much denser mesh.", "The resistivity that is given without an axis is the inverse of the conductivity's mean over directions, the mean free path is a mean too, and the plasma energy a root mean square.", "Spin–orbit coupling is left out, which may matter with Pt.", "In our tests on 20 superconductors, λ in r²SCAN was typically 1.5 times the value inferred from experiment."], "caution": "Some of these results are doubtful; see the notes after them.", "structure": {"cell": {"a": 4.16, "c": 9.9}, "sites": [["Ca", "2g", 0, 0.5, 0.2491], ["Pt", "1a", 0, 0, 0], ["Pt", "2g", 0, 0.5, 0.6268], ["Cu", "1b", 0.5, 0.5, 0], ["Si", "1c", 0.5, 0.5, 0.5], ["Si", "1d", 0, 0, 0.5], ["Si", "2g", 0, 0.5, 0.8708]], "relaxed_in": "r²SCAN", "starting_structure": "a calculated one from the Alexandria database"}, "values": {"resistivity_300K_microohm_cm": 28, "resistivity_by_axis_300K_microohm_cm": {"a": 22, "c": 76}, "resistivity_rise_300K_percent_per_K": 0.36, "resistivity_77K_microohm_cm": 5.1, "resistivity_of_8nm_wire_along_best_of_three_axes_300K_microohm_cm": 32, "current_weighted_mean_free_path_300K_nm": 5.3, "drude_lifetime_300K_fs": 7.2, "electronic_thermal_conductivity_by_wiedemann_franz_300K_W_per_m_K": 26, "plasma_energy_eV": 4.9, "plasma_energy_by_axis_eV": {"a": 5.7, "c": 2.8}, "root_mean_square_fermi_speed_1e6_m_per_s": 0.65, "states_of_both_spins_at_fermi_level_per_eV_per_atom": 0.37, "electron_phonon_coupling_lambda": 0.55, "transport_electron_phonon_coupling": 0.59, "phonon_energy_below_which_half_of_the_transport_coupling_lies_meV": 10, "phonon_energy_below_which_half_of_the_resistivity_at_77K_lies_meV": 7.9}, "ground_state": {"method": "r²SCAN", "program": "dft", "energy_above_hull_meV_per_atom": 0, "magnetic_order": "none"}, "notes_on_the_results": {"notes": ["The density of states is averaged over much less than 0.1 eV, and a mean over that range differs from it.", "In μΩ cm, the resistivity is 1207 times the transport coupling, λ_tr, over the square of the plasma energy in eV, times 0.95 for how fully 300 K excites the phonons, and times 1.00 for the rest: the current favours the states that scatter least, and the bands change within kT of the Fermi level. The rise with temperature and the value at 77 K are by Ziman's formula, which at 77 K lay 10 to 80% above the full Boltzmann equation in our tests.", "The wire is a square one along a, the best of three directions at right angles, whose walls scatter every electron diffusely. Wires in other directions may differ: in our two tests on cubic metals, they gave up to 7% more in NiAl, and about twice as much in ReO₃.", "The mean free path isn't scaled to the converged plasma energy, and its convergence with the mesh for the Fermi surface wasn't checked. With an eighth of the points on the mesh for the Fermi surface, the resistivity comes out within 1%, and the wire's differs by under 1%. The full mesh's density of states is within 3% of the converged one. The phonons' own mesh wasn't refined. At q = (0, 0, 0.5), q = (0.5, 0, 0.5) and q = (0.5, 0.5, 0.5) in the reciprocal axes of the cell that is given, where a distortion would double the primitive cell, the phonons are merely interpolated, so an instability there could be missed."]}, "run_times": {"this_property": ["r²SCAN single point, 2 runs (10 atoms): 6 s (64 k-points) and 37 s (576 k-points) on 4 vCPUs (Intel Xeon).", "r²SCAN relaxation (10 atoms, 256 k-points, 5 steps): 11 s on 16 vCPUs (Intel Xeon).", "r²SCAN DFPT electron–phonon coupling with its ground state, Boltzmann resistivity and Eliashberg equations (10 atoms, 216 k-points, 8-point q-mesh, 4,096-point fine k- and q-mesh): 26 min on 60 vCPUs (Intel Xeon).", "Together these used 26 vCPU-hours."]}}